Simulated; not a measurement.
{"formula": "TiNi2Zn", "space_group": "Fm-3m", "property": "relaxed structure and formation energy", "method": {"name": "r²SCAN", "program": "dft", "known_error": "On alloys and other crystals with few anions or none in our tests, it missed measured formation enthalpies by 0.05 eV per atom and volumes by 1.5% on average. Its competing phases and elements may have used one too. Put on one zero, their energies agreed within 0.13 meV per atom in nine of ten, but about one magnetic run in fifty ended in another state."}, "notes": ["A learned potential took the relaxation's first steps, and DFT finished it. No distortion of lower symmetry was looked for, except any that an order of spins or orbitals brings, so the crystal may be unstable against one.", "The hull is built from a list of measured and predicted phases of these elements, in the same method. Most of those were relaxed by a learned potential and then loosely by DFT, which in a few left the potential's cell as it was.", "In our tests the cohesive energies of 22 transition metals missed by 0.4 eV per atom on average, and a compound carries its elements' errors in proportion.", "The states at the Fermi level are averaged over about 0.1 eV.", "The formation energy is relative to ω-Ti (lower in r²SCAN than its usual form), ferromagnetic fcc Ni and hcp Zn.", "Our list of phases has no other structure of this formula, so none was compared.", "The relaxed crystal is itself among the listed phases, one from the Materials Project."], "values": {"formation_energy_eV_per_atom": -0.41, "energy_above_hull_meV_per_atom": 0, "cohesive_energy_eV_per_atom": 4.28, "band_gap_eV": 0.0, "states_at_fermi_level_per_eV_per_atom": 0.66, "unenhanced_sommerfeld_coefficient_mJ_per_K2_per_mol_of_atoms": 1.57, "density_g_per_cm3": 7.8, "volume_Å3_per_atom": 12.27, "magnetic_order": "none", "dimensions_of_bonding": 3, "is_polar": false, "nearest_neighbours_Å": {"Ni–Zn": 2.52, "Ti–Ni": 2.52}, "neighbours": {"Ti": "8 Ni at 2.52 Å and 6 Zn at 2.91 Å", "Ni": "4 Zn at 2.52 Å, 4 Ti at 2.52 Å and 6 Ni at 2.91 Å", "Zn": "8 Ni at 2.52 Å and 6 Ti at 2.91 Å"}, "lowest_mixture_of_other_formulas": [{"formula": "TiNi3", "space_group": "P6_3/mmc", "share_of_atoms": 0.639, "formation_energy_eV_per_atom": -0.465, "structure_is_from": "the Materials Project"}, {"formula": "TiZn2", "space_group": "P6_3/mmc", "share_of_atoms": 0.271, "formation_energy_eV_per_atom": -0.29, "structure_is_from": "the Materials Project"}, {"formula": "Ni16Zn53", "space_group": "Cmce", "share_of_atoms": 0.09, "formation_energy_eV_per_atom": -0.201, "structure_is_from": "the Materials Project"}], "energy_above_that_mixture_meV_per_atom": -16}, "structure": {"cell": {"a": 5.812}, "sites": [["Ti", "4a", 0, 0, 0], ["Ni", "8c", 0.25, 0.25, 0.25], ["Zn", "4b", 0.5, 0.5, 0.5]], "relaxed_in": "r²SCAN", "before_relaxation": {"source": "a calculated one from the Open Quantum Materials Database", "space_group": "Fm-3m", "cell": {"a": 5.851}, "sites": [["Ti", "4a", 0, 0, 0], ["Ni", "8c", 0.25, 0.25, 0.25], ["Zn", "4b", 0.5, 0.5, 0.5]]}}, "notes_on_the_results": {"notes": ["No lower state came from starting with parallel or opposed spins."]}, "run_times": {"relaxation_and_ground_state": ["The learned potential PET-OMat, first guess at the structure, which DFT may not use (4 atoms): 8 s on 4 vCPUs (Intel Xeon).", "r²SCAN single point, 16 runs: from 3 s (4 atoms, 864 k-points, light settings) to 19 s (8 atoms, 432 k-points, spin-polarised, light settings) on 4 vCPUs (AMD EPYC), summing to 2.2 min.", "r²SCAN relaxation, 2 runs (4 atoms): 5 s (9×9×9 k-mesh, 5 steps) and 11 s (16×16×16 k-mesh, 2 steps) on 4 vCPUs (AMD EPYC).", "r²SCAN single point with band energies (4 atoms, 1,024 k-points, bands at 145 k-points): 6 s on 4 vCPUs (AMD EPYC).", "Together these used 11 vCPU-minutes."]}}